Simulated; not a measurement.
{"formula": "Cu2InRuO6", "space_group": "P-1", "property": "effective masses", "method": {"name": "r²SCAN without spin–orbit coupling or phonons, as the bare bands' conductivity masses, averaged over each edge's carriers at 300 K", "program": "The DFT code and BoltzTraP2 26.3.1", "known_error": "We have no test on magnets or on bands as narrow as its holes', whose masses depend strongly on the functional, and whose real carriers often hop as small polarons."}, "notes": ["A carrier's mass is the harmonic mean over directions.", "The distance to the next band is the least at one k-point, among the states within 0.1 eV of the edge.", "A density-of-states mass is that of one band with both spins which would hold as many carriers.", "Spin–orbit coupling on its heavy atoms can change the masses markedly.", "The moments are held in their order, which a real crystal may have lost at 300 K. Another order, even of nearly the same energy, can halve or double a heavy mass.", "Coordinates of k are in the reciprocal axes of the conventional cell.", "The remaining notes are on the crystal's structure and ground state.", "r²SCAN binds monovalent Cu in oxides too weakly against divalent Cu and the metal, by about 0.1 eV for each Cu atom in our test against measurement. So it makes Cu₂O unstable against CuO and Cu, though the real one is stable.", "r²SCAN can choose the wrong magnetic order, or give one to a crystal that really has none."], "caution": "Some of these results are doubtful; see the notes after them.", "structure": {"cell": {"a": 5.548, "b": 5.71, "c": 7.127, "alpha": 84.6, "beta": 85, "gamma": 87.02}, "sites": [["Cu", "2i", 0.2145, 0.165, 0.2471], ["Cu", "2i", 0.256, 0.6127, 0.9376], ["In", "2i", 0.2521, 0.633, 0.4304], ["Ru", "2i", 0.2396, 0.1903, 0.7666], ["O", "2i", 0.0769, 0.6356, 0.1747], ["O", "2i", 0.1129, 0.8948, 0.8203], ["O", "2i", 0.1188, 0.2515, 0.4986], ["O", "2i", 0.3465, 0.2599, 0.0022], ["O", "2i", 0.3945, 0.5177, 0.6911], ["O", "2i", 0.454, 0.9317, 0.3275]], "relaxed_in": "r²SCAN", "starting_structure": "a calculated one from the Alexandria database"}, "values": {"electron_mass_mₑ": 2.9, "electron_masses_by_direction_mₑ": {"at 20° from [10−1]": 2.0, "at 6° from [1−11]": 2.5, "at 19° from [011]": 6.6}, "electron_density_of_states_mass_mₑ": 3.4, "effective_density_of_conduction_states_at_300_K_per_cm3": 1.6e+20, "conduction_bottom_at": "near k = (0.48, 0.33, −0.12)", "distance_to_the_next_conduction_band_of_its_spin_eV": 0.14, "distance_to_the_conduction_bottom_of_the_other_spin_eV": 0.03, "hole_mass_mₑ": 4.0, "hole_masses_by_direction_mₑ": {"at 17° from [101]": 2.4, "at 28° from the normal to the bc plane": 4.0, "at 27° from the normal to the ac plane": 12}, "hole_density_of_states_mass_mₑ": 4.3, "effective_density_of_valence_states_at_300_K_per_cm3": 2.3e+20, "valence_top_at": "near k = (0.26, 0.45, −0.27)", "distance_to_the_next_valence_band_of_its_spin_eV": 0.14, "distance_to_the_valence_top_of_the_other_spin_eV": 0.27}, "ground_state": {"method": "r²SCAN", "program": "dft", "energy_above_hull_meV_per_atom": 76, "magnetic_order": "ferrimagnetic"}, "notes_on_the_results": {"notes": ["HSE06 puts the conduction bottom at zone-boundary point k = (0, 0.5, 0.5), so the electrons' masses may differ from these.", "The gap of these bands, 0.39 eV, is well under HSE06's, 1.86, but HSE06 can overstate the gaps of such compounds, so either may be the nearer.", "The real crystal may be a metal, without these band edges.", "The remaining notes are on the crystal's structure and ground state.", "The crystal's relaxation began in space group C2/c with 20 atoms in the primitive cell, and didn't keep that symmetry.", "Without a U, the gap in r²SCAN of a compound with moments on an open d shell can be several times too narrow.", "The ground state leaves out spin–orbit coupling, which is strong on Ru, and can change or remove the moments, and with them the order and any gap."]}, "run_times": {"this_property": ["r²SCAN single point with band energies, 6 runs (20 atoms, 192 k-points, spin-polarised): from 24 s (bands at 2 k-points) to 75 s (bands at 320 k-points) on 16 vCPUs (AMD EPYC), summing to 4.4 min.", "BoltzTraP2, band interpolation and Boltzmann transport (20 atoms, 10 bands, 651 irreducible k-points): 13 s on 4 vCPUs (AMD EPYC).", "Together these used 71 vCPU-minutes."]}}